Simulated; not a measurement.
{"formula": "Ca2Ti3O8", "space_group": "P6_3mc", "property": "band gap", "method": {"name": "HSE06, without phonons or spin–orbit coupling, but for the values that name the coupling", "program": "dft"}, "caution": "The crystal's structure or ground state is in some doubt; see the notes after the results.", "structure": {"cell": {"a": 6.039, "c": 10.481}, "sites": [["Ca", "2b", "1/3", "2/3", 0], ["Ca", "2b", "1/3", "2/3", 0.4056], ["Ti", "6c", 0.163, 0.837, 0.6846], ["O", "2a", 0, 0, 0.0859], ["O", "2b", "1/3", "2/3", 0.785], ["O", "6c", 0.1558, 0.8442, 0.2748], ["O", "6c", 0.4772, 0.5228, 0.5804]], "relaxed_in": "r²SCAN", "starting_structure": "a calculated one from the Materials Project"}, "values": {"band_gap_eV": 4.17, "gap_type": "indirect", "valence_top_at": "M", "conduction_bottom_at": "Γ", "least_direct_gap_eV": 4.46, "least_direct_gap_at": "M", "band_gap_with_spin_orbit_eV": 4.17}, "ground_state": {"method": "r²SCAN", "program": "dft", "energy_above_hull_meV_per_atom": 116, "band_gap_eV": 2.95, "magnetic_order": "none"}, "notes_on_the_results": {"notes": ["Spin–orbit coupling doesn't change the gap in r²SCAN on this structure, and so is taken not to change HSE06's.", "The remaining notes are on the crystal's structure and ground state.", "Another structure of this formula, one from the Materials Project in space group C2/m, lies 107 meV per atom below the crystal."], "on_the_method": {"known_error": "In our tests on 35 oxides of early transition metals to which it gave over 4 eV, HSE06's gap was always wider than the measured one, mostly an edge of absorption, by 1.0 eV on average."}}, "run_times": {"this_property": ["HSE06 single point with band energies (26 atoms, 48 k-points, bands at 5 k-points): 75 s on 16 vCPUs (AMD EPYC).", "r²SCAN+SOC single point with band energies (26 atoms, 48 k-points, with a search for the band edges over many further k-points): 61 s on 16 vCPUs (AMD EPYC).", "Together these used 36 vCPU-minutes.", "Of these, the runs added for a study of the band edges with spin–orbit coupling (methods run: r²SCAN+SOC) used 16 vCPU-minutes.", "A calculation may also rest on runs that weren't added for it."]}}